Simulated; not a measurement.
{"formula": "Li2MgSnCl6", "space_group": "R3", "property": "band gap", "method": {"name": "HSE06, without phonons or spin–orbit coupling, but for the values that name the coupling", "program": "dft"}, "notes": ["HSE06's band edges were sought on its k-mesh, at points where the ground state's bands lie at or near their edges, and where its own levels pointed to a narrower gap. So a place that symmetry doesn't fix is usually taken from those bands, and is only rough.", "The change that spin–orbit coupling makes to the gap is from HSE06 made self-consistent with it.", "Coordinates of k are in the reciprocal axes of the conventional cell."], "structure": {"cell": {"a": 6.565, "c": 17.994}, "sites": [["Li", "3a", 0, 0, 0], ["Li", "3a", 0, 0, 0.4929], ["Mg", "3a", 0, 0, 0.6898], ["Sn", "3a", 0, 0, 0.1979], ["Cl", "9b", 0.0044, 0.335, 0.7591], ["Cl", "9b", 0.0182, 0.6257, 0.2663]], "relaxed_in": "r²SCAN", "starting_structure": "a calculated one from the Alexandria database"}, "values": {"band_gap_eV": 4.47, "gap_type": "indirect, but nearly direct", "valence_top_at": "near k = (0, 0.19, 1.47)", "conduction_bottom_at": "zone-boundary point k = (0, 0, 1.5)", "least_direct_gap_eV": 4.5, "least_direct_gap_at": "zone-boundary point k = (0, 0, 1.5)", "band_gap_with_spin_orbit_eV": 4.41, "least_direct_gap_with_spin_orbit_eV": 4.44}, "ground_state": {"method": "r²SCAN", "program": "dft", "energy_above_hull_meV_per_atom": 45, "band_gap_eV": 3.91, "band_gap_with_spin_orbit_eV": 3.85, "magnetic_order": "none"}, "notes_on_the_results": {"notes": ["At their nearest, the two edges' k-points lie 0.21 Å⁻¹ apart."], "on_the_method": {"known_error": "In our tests on ten ionic halides to which it gave 4 to 6 eV, HSE06 was 1.1 to 2.6 eV narrower than the measured band gap."}}, "run_times": {"this_property": ["HSE06 single point with band energies, 2 runs (10 atoms): 22 s (16 k-points, bands at 2 k-points) and 29 s (3×3×3 k-mesh, bands at 5 k-points) on 16 vCPUs (Intel Xeon).", "HSE06+SOC single point with band energies (10 atoms, 16 k-points, bands at 2 k-points): 2.0 min on 16 vCPUs (Intel Xeon).", "Together these used 46 vCPU-minutes."]}}